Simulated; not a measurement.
{"formula": "CaTa2N4", "space_group": "Cmcm", "property": "Bader charges", "method": {"name": "r²SCAN, with Bader's analysis of the density", "program": "our DFT code", "known_error": "In our tests on over 100 crystals, our DFT code's and VASP's mean charges of an element differed by 0.01 e in the median, and by about 0.3 e at most, in perchlorates, where our DFT code's match a calculation with all the electrons."}, "notes": ["Sites are numbered by element in the order of the structure's list, and are given only where an element's atoms differ by 0.05 e or more.", "A Bader charge is not an oxidation state: in a salt it's usually smaller, and in an alloy it also counts how the atoms share the space.", "Our own script averages the atoms' charges, and gives any maximum of the density on a bond between two like atoms of a non-metal or metalloid to those atoms.", "The values leave out spin–orbit coupling."], "structure": {"cell": {"a": 3.086, "b": 10.281, "c": 10.485}, "sites": [["Ca", "4c", 0, 0.1107, 0.25], ["Ta", "8f", 0, 0.366, 0.0762], ["N", "4a", 0, 0, 0], ["N", "4c", 0, 0.4381, 0.25], ["N", "8f", 0, 0.258, 0.6088]], "relaxed_in": "r²SCAN", "starting_structure": "a calculated one from the Open Quantum Materials Database"}, "values": {"mean_charges_e": {"Ca": 1.49, "Ta": 2.6, "N": -1.67}, "charges_of_unlike_sites_e": {"N1": -1.76, "N2": -1.61, "N3": -1.66}, "mean_basin_volumes_Å3": {"Ca": 11.1, "Ta": 9.9, "N": 13.1}}, "ground_state": {"method": "r²SCAN", "program": "our DFT code", "energy_above_hull_meV_per_atom": 0, "magnetic_order": "none"}, "notes_on_the_results": {"notes": ["The remaining notes are on the crystal's structure and ground state.", "At its size, the gap in r²SCAN is typically 20 to 40% too narrow, by our tests, and can be under half the real one."]}, "run_times": {"this_property": ["Our DFT code, r²SCAN single point with Bader charges (14 atoms, 240 k-points): 25 s on 4 vCPUs (AMD EPYC)."]}}